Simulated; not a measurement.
{"property": "adsorption energy", "adsorbate": "SiH3(NSi2H6)", "adsorbate_name": "trisilylamine", "adsorbate_formula": "H9NSi3", "surface": "α-quartz SiO₂(0001) with 9.7 geminal silanols per nm²", "series": ["Adsorption of the monoaminosilanes on α-quartz SiO₂(0001) with 9.7 geminal silanols per nm², changing the amino group", "Adsorption of SiH3(NSi2H6) on hydroxylated SiO₂, changing its form and face"], "definition": "The energy of the slab with one adsorbate, less those of the relaxed clean slab and the free adsorbate, so that a negative one means binding. It has no zero-point, thermal or spin–orbit term.", "method": "Plane-wave PAW DFT, with a dipole correction and Gaussian smearing of 0.01 eV, extrapolated to none. r²SCAN+rVV10 relaxed the slabs at a cutoff of 570 eV with the Γ point. rev-vdW-DF2, RPBE-D3, HSE06-D3 and ωB97M-V are self-consistent single points on those structures, at 510 eV (570 for ωB97M-V). D3 is the dftd3 library's, with zero damping for RPBE and Becke–Johnson damping for HSE06. The free adsorbate is in a box, at Γ, relaxed from a conformer that the learned potential OrbMol chose. The DFT code's cutoffs are the middle of a smooth edge, and its single points have its search for lower electronic states. The slab's runs have no spin, and that with the adsorbate was tested for a magnetic state.", "slab": "The slab was cut from the bulk crystal, with five planes of Si. Its lowest layers are held at the bulk's places, and their cut bonds are capped with OH. Its top was annealed with the learned potential PET-MAD-S 1.6, and r²SCAN+rVV10 then chose among several forms. Its cell has 35 Si, 84 O and 28 H, and one adsorbate on one side, which is 0.70 per nm².", "search": "The learned potential PET-MAD with D3 and another learned potential proposed poses from 240 starts and 48 further moves. DFT took a few steps in 10 trials, and went on to relax 4. The search was for the whole molecule, and didn't look for its reactions, whose products may lie much lower. Starts were put in contact, so a barrier may lie between the gas and a structure here.", "known_errors": "Against 14 measured energies of small molecules on hydroxylated silica, r²SCAN+rVV10 failed our check. It missed them by 0.51 eV on average (95% of their mean), mostly binding too strongly, and changes between like cases by 0.30 eV (326%). The other methods' errors in the energies were 83% in rev-vdW-DF2, 78% in RPBE-D3, 101% in HSE06-D3 and 93% in ωB97M-V. All but one of those cases set a powder against the best site of a small patch of glass, which has deep hollows and strained Si. They leave out additions across a Si–O bond, by a rule made after the first results. On quartz, the one crystal, r²SCAN+rVV10's error was 5%. None of those adsorbates had Si. In 76 adsorptions of molecules on silicon and, less often, its oxide and nitride, mostly weak ones, the mean differences from our values corrected to CCSD(T) were 8% (0.05 eV) for r²SCAN+rVV10, 10% for rev-vdW-DF2, 12% for ωB97M-V, 15% for RPBE-D3 and 17% for HSE06-D3. In 70 random cases, two searches that were at least as thorough as this one differed by over 0.05 eV in five (by up to 1.2 eV, or about 50%), and in a sixth only one of them found a minimum with the molecule whole. So a lower structure is missed in a few per cent or more. In 25 cases, 1.3 to 2 times the area moved the energy by 0.02 eV on average (1%), and 0.19 at most. In 27 cases on nine crystalline faces, a slab half as thick again moved it by 0.01 eV on average (1%) and 0.08 at most, but on rutile TiO₂(110) the thickness moved it by up to 0.3 eV (12%).", "adsorption_energy_eV": {"r²SCAN+rVV10": -0.49, "rev-vdW-DF2": -0.41, "RPBE-D3": -0.42, "HSE06-D3": -0.54, "ωB97M-V": -0.54}, "agreement": "The 5 functionals agree on the sign. They span 0.13 eV, or 27% of r²SCAN+rVV10's value.", "in_r²SCAN+rVV10": {"geometry": {"about": "A bond here is a distance within 0.4 Å of the sum of two covalent radii, or 0.3 Å with H.", "binding": "No atom of it is within bonding distance of the surface, and it has no ordinary hydrogen bond.", "pair_that_comes_nearest_to_a_bond_ang": {"adsorbate Si to surface O": 3.21}, "height_of_its_lowest_Si_over_the_outermost_O_ang": 2.76, "largest_move_in_the_slab_but_for_H_ang": {"O": 0.04}, "shortest_distance_to_its_periodic_images_ang": 7.84}, "parts_of_the_energy_eV": {"straining_the_slab": 0.01, "straining_the_adsorbate": 0.03, "joining_the_two_in_those_shapes": -0.53}, "rVV10's_term_within_the_whole_eV": -0.31, "bader_charges_e": {"net_on_the_adsorbate's_atoms": 0.02}, "dipole_of_the_free_adsorbate_debye": 0.01, "shift_of_the_vacuum_level_on_adsorption_eV": -0.03, "structure": {"about": "In Å, from the slab's nearest atom, with z along the outward normal.", "cell_ang": [[12.878, 0.0, 0.0], [-6.439, 11.153, 0.0], [0.0, 0.0, 30.0]], "adsorbate": ["Si -3.94 -1.63 2.62", "H -4.13 -3.10 2.64", "H -4.48 -1.09 1.34", "H -4.71 -1.00 3.72", "Si -1.82 0.39 3.15", "N -2.25 -1.26 2.80", "Si -0.98 -2.42 2.62", "H -3.02 1.23 2.95", "H -1.34 0.53 4.55", "H -0.73 0.84 2.25", "H -0.32 -2.35 1.29", "H 0.08 -2.11 3.63", "H -1.50 -3.79 2.83"], "nearest_atoms_of_the_slab": ["H 0.00 0.00 0.00", "H -2.42 -1.22 -0.14", "H -3.72 -3.20 -0.07", "O -2.76 -3.02 -0.02", "O -0.57 -2.99 -1.52", "O 0.95 0.21 -0.02", "H 2.19 -2.82 -0.11", "O -5.16 -1.39 -1.52", "H -4.61 1.57 0.00", "H 0.90 -4.77 -0.02", "O -1.99 -0.37 -0.35", "O -3.66 1.78 -0.01", "Si -1.81 -3.90 -1.03", "O -7.33 -1.40 -0.01", "O -5.66 -3.55 -0.33", "H -7.00 0.37 -0.11", "Si -6.41 -2.29 -1.03", "H 1.28 1.96 -0.12", "O -1.07 -5.14 -0.32", "O 2.60 -1.95 -0.31", "O 1.85 -4.58 -0.01", "O -6.59 1.23 -0.31", "Si -2.74 0.89 -1.04", "Si 1.87 -0.70 -1.02", "H -6.07 -4.41 -0.13", "H -1.48 -6.01 -0.12", "H -3.33 3.56 -0.12"]}}, "orbital_levels_from_the_vacuum_eV": {"about": "A thin slab's edges differ from a thick crystal's, and may be those of either face. An empty level within 1.2 eV of the vacuum is left out.", "r²SCAN+rVV10": {"clean_slab_over_the_whole_zone": {"highest_filled": -8.37, "lowest_empty": -1.91}, "free_adsorbate": {"highest_filled": -6.68}, "with_the_adsorbate_on_the_mesh": {"highest_filled": -6.78, "lowest_empty": -1.87, "shares_of_those_on_the_adsorbate": [0.98, 0.02]}}, "HSE06": {"clean_slab_over_the_whole_zone": {"highest_filled": -9.29, "lowest_empty": -1.64}, "free_adsorbate": {"highest_filled": -7.3}, "with_the_adsorbate_on_the_mesh": {"highest_filled": -7.37, "lowest_empty": -1.6, "shares_of_those_on_the_adsorbate": [0.98, 0.03]}}}, "runs_below": "They are those on the slab with its adsorbate, and any that ran out of memory. The references' had like inputs, and are left out with their warnings. The first steps were stopped after six on purpose, which the DFT code can call a failure.", "run_times": ["relaxations with a learned potential, and not DFT (160 atoms): 39 s on one shared H100.", "search for poses with the learned potential PET-MAD-S 1.6.0 and D3 (160 atoms): 2,775 s on 16 vCPUs (AMD EPYC).", "r²SCAN+rVV10 first steps from several poses in the DFT code, 3 runs (160 atoms): 180 to 446 s each on 8 vCPUs (AMD EPYC).", "r²SCAN+rVV10 relaxation, 4 runs (160 atoms): 106 to 243 s each on 8 vCPUs (AMD EPYC).", "r²SCAN+rVV10 single point, 2 runs (160 atoms): 138 to 221 s each on 8 vCPUs (AMD EPYC).", "rev-vdW-DF2 and RPBE single points (160 atoms): 49 s on 8 vCPUs (AMD EPYC).", "HSE06 single point (160 atoms): 12 s on one H200.", "ωB97M-V single point (160 atoms): 19 s on one H200."]}